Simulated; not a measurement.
{"step": "IrCl(CO)3* → IrCl(CO)2* + CO*", "covered_by": "N(CH3)2*, 6 in the cell, or 3.8 a nm²", "face": "IrSi(011)", "about": "Part of a network of reactions for the thermal atomic layer deposition of IrSi on itself. The slab was cut from the crystal at rev-vdW-DF2's lattice (a = 5.556, b = 3.295, c = 6.265 Å), and is 7.4 Å thick, with its lowest 50% of atoms held and Si outermost. In rev-vdW-DF2 it had the lowest surface energy, by only 1 to 3%, of 38 endings of 9 low-index faces that aren't polar, each in its smallest cell, at chemical potentials midway between those of the film's equilibria with its two neighbouring solids. In rev-vdW-DF2's tests of this slab with Cl, CO and an adatom, a finer k-mesh than the energies' moved an energy of adsorption by up to 0.03 eV (1.6%), and more held layers by 0.07 eV (4.1%), where the percentages are of those energies' mean size.", "method": "Plane-wave PAW DFT in our DFT code. rev-vdW-DF2 made the structures and vibrations, from starts that learned potentials proposed, and r²SCAN+rVV10, optB88-vdW and RPBE are single points on those structures. optB88-vdW is close kin to rev-vdW-DF2, so their agreement shows little. RPBE has no dispersion, so it binds large fragments too weakly, to the slab and to each other. A star marks what is adsorbed. Energies are electronic, with no zero-point energy unless they say so. PET-MAD ran with D3 dispersion. The slab is Ir48Si48, with its lowest 48 atoms held, in a cell of 1.57 nm² by 25 Å, with a dipole correction. Its k-mesh is 2×2 shifted for structures and 2×2 shifted for energies, which are extrapolated from a Gaussian smearing of 0.2 eV. Each energy had a search for lower electronic states. rev-vdW-DF2's also tested for a magnet, and the other methods have spin only where it found one. In a bond or a structure the slab's atoms are marked (s) and the layer's (l), and z is from the slab's highest atom under the layer alone. Atoms count as bonded within 1.22 times the sum of their covalent radii plus 0.1 Å, and hollows of different stacking aren't told apart. Wavenumbers are with the slab held still, so by the reduced mass the stretch of a bond to one of its atoms is too low, by up to about half where that atom is much the lighter. The layer is held still too, so the stretch of a heavy atom's bond to one of its light atoms can be several times too low. The layer's copies are spectators, and whatever the equation names is added to them. Every structure has that same count, which stay whole on the slab but are arranged anew, and its energy is taken against the layer alone, as its own search arranged it, which needn't be the lowest way. What is added can squeeze the spectators into the rest of a small cell, which can cost more than on a wide face at this coverage. Only a metal atom that is added, bare or in a complex, may bond to spectators, and not if one of its ligands is their like. Any other bond to one counts as another species, and so as another step. Whether such a layer would form, or last at a process's temperature, isn't tested here. Each reactant and product is at its lowest found, in a cell of its own with the whole layer. But IrCl(CO)3* was sought by landing the free molecule, so a lower form may lie behind a barrier. A path may pass through such a form, and the values still count from the given one.", "the_layer_alone_in_rev-vdW-DF2": {"copies_by_their_bonds": {"N to 1 Si": 6}}, "search": "The learned potential PET-MAD began 18 scans and 40 guesses with the bonds half made, tried tops in 64 further arrangements of the spectators, and refined the lowest. Another search began from a low pose of IrCl(CO)3* that DFT had relaxed. DFT tried only the lowest few paths, and a lower one may exist. Moves between sites, of the spectators too, are taken to be faster than the step.", "known_errors": ["Against 15 barriers of small molecules on Ru, Rh, Ir and NiAl, derived from measurements (three are those of functionals that match molecular beams, one of them RPBE), the mean absolute error was 0.41 eV (46% of the mean size) in rev-vdW-DF2, 0.50 (55%) in r²SCAN+rVV10, 0.35 (39%) in optB88-vdW and 0.16 (18%) in RPBE. On average rev-vdW-DF2 put the 7 from the gas 0.56 eV (77%) too low, the 5 splittings on the surface 0.29 eV (31%) too low and the 3 recombinations 0.28 eV (22%) too high. In rev-vdW-DF2, 29 differences between them of over 0.2 eV (0.87 on average) were 58% off, and 86% had the right sign. So rev-vdW-DF2 missed our pass mark (0.2 eV and 25%, with differences under 50% off and 85% right in sign). RPBE met it. Trends between faces are barely tested. No measured case had a halogen, a precursor or a large ligand, or was on Mo or a silicide.", "In all 26 whole reactions that were checked against tabulated enthalpies (of metal halides, carbonyls and RuO₄), all four methods put the way from the gaseous precursor to the film too far uphill, by a mean 1.6 to 1.9 eV a molecule (47% to 57% of the mean size). Their spread doesn't show this error, and how it's shared among the steps is unknown.", "That check is of clean faces. Among spectators only two values were checked, water's binding among O on Ru and CO's barrier to burning among O on Rh (with 0.44 of a layer, against the measured 0.5), and the mean absolute error was 0.18 eV (20% of the mean size) in rev-vdW-DF2, 0.33 (37%) in r²SCAN+rVV10, 0.18 (21%) in optB88-vdW and 0.27 (30%) in RPBE. These are too few for a pass.", "A lower arrangement may exist. A fragment that is no step's reactant has seldom had such a start.", "Of 161 random states and tops on covered faces, a search twice as long from another seed found one lower by over 0.1 eV for 29 (18%), by 1.12 eV at most, and only a higher one for 25. It found one for 1 of the 2 that had none.", "In 14 random cases with no spin in the narrower cells, VASP's r²SCAN+rVV10 gave the saddles' heights over their two ends within 0.008 eV of this program's on average (1.0% of their mean size), and 0.04 eV at worst."], "outcome": "The top is a saddle that was converged on DFT's forces, with a negative curvature along its mode. DFT relaxations from its two sides gave the structures before and after it. Those could stop at 0.05 eV/Å, so either may be a shelf and no true minimum.", "top_above_the_reactants_eV": {"covered": {"rev-vdW-DF2": 0.0, "r²SCAN+rVV10": -0.01, "optB88-vdW": -0.01, "RPBE": -0.01, "range": "0.01 eV, of values near zero (0.01 eV without RPBE)"}, "clean": {"rev-vdW-DF2": 0.05, "r²SCAN+rVV10": 0.02, "optB88-vdW": 0.06, "RPBE": 0.01}}, "top_above_the_free_molecule_eV": {"covered": {"rev-vdW-DF2": -2.3, "r²SCAN+rVV10": -2.89, "optB88-vdW": -2.27, "RPBE": 0.44, "range": "3.33 eV, 169% of their mean size (0.62 eV without RPBE)", "signs": "differ, but only by RPBE's"}, "clean": {"rev-vdW-DF2": -2.91, "r²SCAN+rVV10": -3.42, "optB88-vdW": -2.82, "RPBE": -1.56}}, "rise_of_the_top_from_the_clean_face_eV": {"rev-vdW-DF2": 0.61, "r²SCAN+rVV10": 0.53, "optB88-vdW": 0.55, "RPBE": 2.0, "range": "1.47 eV, 159% of their mean size (0.08 eV without RPBE)", "signs": "agree"}, "rates": {"about": "By transition-state theory, at kT/h over the highest in free energy of the top and the two sides, with no tunnelling, diffusion or count of equivalent paths. Where two fragments meet, a constant is per site, and is to be multiplied by both coverages. The adsorbate's atoms vibrate harmonically on a rigid slab, with imaginary modes and those under 50 cm⁻¹ raised to that, which understates the entropy of what is loosely bound. They leave out the layer's own vibrations and the entropy of its arrangements. The products apart have no energy here, so no rise to them is counted.", "°C": [200, 300, 400], "forward": {"rev-vdW-DF2_zero_point_change_to_the_top_eV": 0.0, "rev-vdW-DF2_prefactor_over_the_top_at_300_°C_per_s": "1.7e+12", "log10_rate_constant_per_s": {"rev-vdW-DF2": [12.2, 12.3, 12.3], "r²SCAN+rVV10": [12.4, 12.3, 12.3], "optB88-vdW": [12.4, 12.4, 12.4], "RPBE": [12.3, 12.3, 12.3], "range": [0.2, 0.1, 0.1], "range_without_RPBE": [0.2, 0.1, 0.1]}}, "from_the_gas": {"about": "Of an ideal gas that is trapped at every collision, and then either leaves or takes this step, on 15 sites a nm². It assumes a free way to where the path begins, which may be a ready hole in the layer, so the real chance may be orders of magnitude lower.", "collisions_per_site_and_s_at_10_Pa": [4600.0, 4200.0, 3800.0], "log10_chance_per_collision_if_the_way_in_is_free": {"rev-vdW-DF2": [0.0, 0.0, 0.0], "r²SCAN+rVV10": [0.0, 0.0, 0.0], "optB88-vdW": [0.0, 0.0, 0.0], "RPBE": [-12.6, -11.6, -11.0], "range": [12.6, 11.6, 11.0], "range_without_RPBE": [0.0, 0.0, 0.0]}}}, "in_rev-vdW-DF2": {"apart": {"IrCl(CO)3*": "Ir to 2 Ir; C to 1 Ir; C to 1 Ir and 1 Si; O to 1 Si; Cl to 1 Si"}, "along_the_path": {"before": {"eV_against_the_top_on_the_structures_mesh": 0.0, "parting_Ir1–C2_Å": 2.32, "bonded": "Ir to 2 Ir; C to 1 Ir; C to 1 Ir and 1 Si; O to 1 Si; Cl to 1 Si"}, "top": {"eV_against_the_top_on_the_structures_mesh": 0.0, "parting_Ir1–C2_Å": 2.47, "bonded": "Ir to 2 Ir; C to 1 Ir; C to 1 Ir and 1 Si; O to 1 Si; Cl to 1 Si"}, "after": {"eV_against_the_top_on_the_structures_mesh": -0.04, "parting_Ir1–C2_Å": 3.08, "bonded": "Ir to 2 Ir; C to 1 Ir; C to 1 Ir and 1 Si; O to 1 Si; Cl to 1 Si"}}, "at_the_top": {"bonds_to_the_slab_Å": {"Ir1–Ir(s)": [2.88, 2.99], "C2–Ir(s)": [1.93], "C4–Ir(s)": [1.99], "C4–Si(s)": [2.31], "O5–Si(s)": [1.81], "Cl8–Si(s)": [2.19]}, "own_bonds_Å": {"Ir1–C2": 2.47, "C2–O3": 1.18, "Ir1–C4": 1.86, "C4–O5": 1.3, "Ir1–C6": 1.83, "C6–O7": 1.17, "Ir1–Cl8": 2.62}, "bader_charge_e": -1.53, "bader_charges_e": {"Ir1": 0.46, "C2": 0.83, "O3": -1.12, "C4": 0.44, "O5": -1.29, "C6": 0.92, "O7": -1.12, "Cl8": -0.66}, "work_function_eV": {"the_layer_alone": 3.96, "with_it": 4.41}, "wavenumbers_cm-1": "28 63 82 91 102 107 123 167 183 206 259 306 407 426 431 446 475 492 540 556 831 1291 1825 1958", "to_the_nearest_spectators_Å": ["C2–H(l) 2.40", "O3–H(l) 2.49", "O5–H(l) 2.54"], "structure_Å": "Ir1 0.00 0.00 1.50; C2 1.84 1.62 1.22; O3 1.87 2.26 2.21; C4 0.60 -1.67 0.95; O5 0.60 -2.88 1.44; C6 -0.05 -0.34 3.30; O7 -0.12 -0.62 4.43; Cl8 -1.39 2.15 2.03; Ir(s) 1.00 -1.34 -0.97; Ir(s) -1.62 -0.26 -0.86; Ir(s) 2.52 1.21 -0.54; Si(s) 0.77 -3.68 -0.18; Si(s) -1.45 2.07 -0.16; H(l) 2.95 0.19 2.80; H(l) 3.56 3.89 3.04; H(l) -0.80 -4.94 1.95"}}, "notes": ["IrCl(CO)3* is bound differently on the clean face (Ir to 2 Ir and 1 Si; C to 1 Ir; Cl to 1 Si), so the two faces' values are of unlike states.", "The two faces' tops are bound in unlike ways, so their difference includes a change of path.", "In RPBE the reactant lies above the free molecule at this structure, so barriers and rates from that state mean little there."], "doubts": ["The barrier to getting through the layer from the gas has no estimate here, and may be what limits this step.", "Some of these results are doubtful; see the notes after them."], "notes_on_the_results": {"doubts": ["On PET-MAD 6 of 56 starts of IrCl(CO)3* broke up, so it may split where it reaches the slab, as most of those starts put it in a ready hole in the layer. Its state is only the lowest that stayed whole.", "In rev-vdW-DF2 3 of 5 starts of IrCl(CO)3* on the clean face didn't stay as they were. The lowest of those became IrCl(CO)2* + CO*, 0.33 eV below the given state, which may be short-lived.", "On PET-MAD 38 of 112 starts of IrCl(CO)3* on the clean face broke up, so it may split as it lands. Its state is only the lowest that stayed whole.", "On a rigid slab the saddle has no imaginary mode, so its lowest one is left out of the rates."]}, "run_times": ["a search for a fragment's layers with the learned potential PET-MAD (177 atoms): 5,671 s on 16 vCPUs (AMD EPYC).", "anneals by molecular dynamics, and relaxations with a learned potential, and not DFT (150 atoms): 94 s on one shared H100.", "relaxations with a learned potential, and not DFT (150 atoms): 2 s on one shared H100.", "rev-vdW-DF2 relaxation of a slab in our DFT code, 5 runs (150 atoms): 131 to 400 s each on 16 vCPUs (AMD EPYC).", "rev-vdW-DF2 single point on a slab in our DFT code, with a search for lower electronic states, 3 runs (150 to 158 atoms): 42 to 465 s each on 16 vCPUs (AMD EPYC, Intel Xeon).", "a search for a fragment's poses with the learned potential PET-MAD (104 atoms): 1,069 s on 16 vCPUs (AMD EPYC).", "a search for a step's saddles with the learned potential PET-MAD, 3 runs (104 to 158 atoms): 1,167 to 4,817 s each on 16 vCPUs (Intel Xeon).", "a search for a fragment's poses among spectators with the learned potential PET-MAD (158 atoms): 2,347 s on 16 vCPUs (Intel Xeon).", "rev-vdW-DF2 search for a saddle and its ends in our DFT code, with the learned potential PET-MAD choosing the steps, 2 runs (158 atoms): 1,483 to 2,257 s each on 16 vCPUs (Intel Xeon).", "r²SCAN+rVV10 single point on a slab in our DFT code, with a search for lower electronic states, 2 runs (150 to 158 atoms): 147 to 294 s each on 16 vCPUs (AMD EPYC, Intel Xeon).", "optB88-vdW single point on a slab in our DFT code, with a search for lower electronic states, 2 runs (150 to 158 atoms): 62 to 67 s each on 16 vCPUs (AMD EPYC, Intel Xeon).", "RPBE single point on a slab in our DFT code, with a search for lower electronic states, 2 runs (150 to 158 atoms): 29 to 62 s each on 16 vCPUs (AMD EPYC, Intel Xeon).", "rev-vdW-DF2 force constants of an adsorbate by finite differences in our DFT code, 2 runs (158 atoms): 801 to 825 s each on 16 vCPUs (AMD EPYC)."]}